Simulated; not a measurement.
{"film": "amorphous In–Ga–Sn oxide (In:Ga:Sn = 4:1:1)", "defect": "an oxygen vacancy", "series": "Oxygen vacancies in amorphous In–Ga–Sn oxide (In:Ga:Sn = 4:1:1), from site to site", "method": "Plane-wave PAW DFT in our DFT code, at the one k-point (¼, ¼, ¼) and at the film's own fixed lattice. r²SCAN found the structures, with the middle of a smooth cutoff at 330 eV in the searches and then at 540 eV. HSE06, DD-PBE0 and HISS are single points at those structures, at 510 eV. DD-PBE0 has 1/ε∞ = 0.254 of exact exchange, by the film's calculated ε∞, and HISS is a double range-separated hybrid. An even number of electrons was relaxed without spin, and then tested for a lower magnetic state in r²SCAN, but in the hybrids only at saddles with a narrow gap. \"HSE06, relaxed\" is no single point, but has each structure converged again in HSE06. At each charge DFT relaxed starting structures about the site, and for a full shell that stayed there a learned potential proposed more. The lowest form at the site was taken, which needn't be the lowest in the cell. Where hops were searched, it then settled, step by step, into any lower minimum that it reaches with its electrons kept, either over less than 0.2 eV or, if that minimum is no hop away, by a way no higher than its lowest hop. Values are for the settled form unless they say otherwise. A vacancy lies at that O site of the perfect film which is left over when all O are matched to those by the least movement, so it can move while trapped electrons stay on some of the same metals. An ionised one often settles at another site, and its main level then includes that move. Annealing, which wasn't done, would let an ionised one find lower sites and the glass close up further about it, and so raise its levels. Where no other start held two electrons, some moved metals or an O by 1 to 3 Å to make room for them, and how fast such a form arises is unknown. A formation energy has the Fermi level at the conduction edge, counts O from ½O₂ and H from ½H₂ at rest, and has Kumagai and Oba's correction for a charge's images. A level (q/q′) is the Fermi level at which those charges tie. Levels are counted from the same method's conduction edge in the perfect cell, with its atoms at rest, so a negative one is in the gap and a positive one in the band. That edge is at Γ, from a 2×2×2 mesh. Electrons that spread over more than a quarter of the atoms are the band's, and give no value. Atoms' shares and charges, lengths and harmonic wavenumbers are r²SCAN's. A free energy adds the ideal gas and three modes for each atom that comes or goes, and no other change in the film's vibrations or edges. To see whether the glass itself had relaxed, each full shell's form was undone, with any missing O put back in the best of up to 25 holes. A form one hop away wasn't, and may include such a gain. It's the end of one of the lowest few hops, and others may end lower. A metal counts as bonded to O and to H within 2.65 and 2.45 Å for In, 2.35 and 2.2 Å for Ga and 2.6 and 2.35 Å for Sn. A bond to O is broken or made if it passes that by 0.15 Å on both sides. Coordinates are in Å from the O, the vacant site, the H or the middle of two H.", "film's_making": "The film is modelled by 6 cubic and periodic cells of 155 atoms, with no surface and no hydrogen of their own. They're fully oxidised (In at +3, Ga at +3, Sn at +4), so no cation dopes them, and they have no carriers. A learned potential cooled each from a melt, at 30 K/ps from 1,900 to 700 K, at no pressure. Its cations began mixed at random, and cells so small can't show whether they would separate. r²SCAN relaxed the cells to zero pressure, though a cube keeps a shear stress, mostly of 1 to 2 GPa, and aged them: it put a vacancy (neutral, and +2) or a proton at each O, or a hydride beside each metal atom, relaxed, undid that and relaxed again, and kept forms that were over 0.04 eV lower with no O–O or metal–metal bond. A wider search can still find lower ones. A sputtered or ALD film isn't made so, and its structure may differ.", "known_errors": "A random sample of defects was repeated, across some tens of amorphous oxides of In or Sn with various other cations. At the same structures, 34 r²SCAN levels differed in VASP by 0.03 eV, and 70 formation energies by 0.05 (root mean squares; 2 and 4% of the gap). From each method's conduction edge, 136 levels lay on average 0.53 eV higher in r²SCAN than in the RPA with G₀W₀'s edge, and 0.38 higher in HSE06 (20 and 14% of G₀W₀'s gap). DD-PBE0's and HISS's differed from the RPA's by 2 and 4% of it (root mean squares), though their gaps are 19 and 23% wider. None of those was a one-electron level, or that of a hydroxyl's own search. The following tests are of the same methods in amorphous In–Ga–Zn oxides, and not in this film. At 34 sites r²SCAN's search was repeated with twice the effort and another seed. Of their 60 forms, 49 kept their energy within 0.05 eV. Seven came out lower, by up to 0.4 eV (about 30% of r²SCAN's gap), and four higher, by up to 0.75. Forms in five compositions were relaxed again in cells eight times as large, in r²SCAN at the lower cutoff and with no new search. Some bare vacancies then gave their electrons to the band, and fell by 0.4 to 1.5 eV (30% of r²SCAN's gap or more), so the small cell can hold forms that a film wouldn't. They were all three neutral ones whose filled level lay within 0.3 eV of the conduction edge, three of 13 from there to 0.7, and seven of nine at +1 within 0.6, but none of 13 deeper forms. With electrons kept at the defect, 39 levels moved by 0.05 eV (root mean square; 4% of that gap), and 81 formation energies by 0.06, but 20 others, in which more than five atoms move over 0.5 Å, by 0.18 (15%). Where the ionised vacancy barely stays at its site, how far it settles depends on the search. ", "lab_check": "Nothing that this method gives for defects in this film has been checked against measurements. Against six measured amorphous oxides with Sn or Mg, HSE06's gaps were on average 31% too narrow, and HISS's and DD-PBE0's 12 and 15% off (root mean squares). What follows is of the same method in oxides of In, Ga and Zn alone. We found no measured thermodynamic level or formation energy of this defect in an amorphous film, so those and their trends with composition are unchecked. In crystalline ZnO, each method makes the vacancy deep, with no stable +1 charge, as is observed. Its filled level's depth there was 32% (1.0 eV) less than its absorption peak's energy in HSE06, which misses our bar of 0.8 eV, and 9 to 11% less in DD-PBE0 and HISS. With no bar set, 53 neutral vacancies' filled levels in amorphous InGaZnO₄ were compared with the mean optical depths of states in two sorts of transistor, which were put down to vacancies only by comparison with DFT. On average HSE06's were 17 and 31% too shallow, DD-PBE0's 36 and 13% too deep, and HISS's within 15%. HSE06's gap of amorphous InGaZnO₄ is 21% under measured ones, and DD-PBE0's and HISS's are 8 to 9% over.", "cell": {"atoms": "In40 Ga10 Sn10 O95", "side_Å": 12.66, "film's_density_g/cm³": 6.61}, "site": "cell 5, site 152 (In3Sn), an O that was chosen at random, apart from its cell's others", "that_O_in_the_perfect_film": {"its_metals_(and_how_many_O_each_has)": "In at 2.17 Å (6 O), In at 2.20 Å (6 O), In at 2.28 Å (5 O), Sn at 2.29 Å (6 O)", "Bader_charge_e": -1.29, "electron's_potential_energy_over_the_mean_at_O_eV": 0.08, "atoms_within_3.5_Å_xyz": "O 0.00 0.00 0.00; In 0.90 -0.95 -1.74; In 1.55 1.48 0.51; In -0.85 -1.86 1.00; Sn -1.88 1.11 0.71; O -1.47 -0.15 2.24; O -0.42 2.52 1.00; O -2.71 -0.46 -0.28; O 2.23 0.73 -1.53; O -0.96 -2.36 -1.22; O 3.11 0.12 0.96; O 1.90 -2.63 -0.65; O 0.88 -2.43 2.18"}, "cell's_gap_eV": {"r²SCAN": 1.15, "HSE06": 2.18, "DD-PBE0": 2.91, "HISS": 3.16, "HSE06, relaxed": 2.27}, "calculated_static_permittivity_in_the_correction": 15.8, "charges": [{"charge": "+2", "starting_structures": "25, of which 3 went to another place or bonding", "film's_change": {"furthest_move": "O by 1.68 Å", "move_over_0.5_Å": "10 O, 1 In and 1 Ga", "bonds_broken": "4 In–O, 2 Ga–O and 1 Sn–O", "bonds_made": "8 In–O and 1 Ga–O"}, "atoms_within_3.5_Å_xyz": "O 1.34 0.97 -1.39; O -0.71 -1.87 -1.08; In 1.55 1.64 0.63; O -1.32 -0.23 1.95; In 1.07 -0.99 -1.89; In -0.84 -2.14 1.03; O -0.53 2.35 0.85; Sn -2.20 1.15 0.74; O -2.83 -0.31 -0.47; O 3.01 0.12 0.80; O 0.93 -2.46 2.11; O 2.06 -2.57 -0.75", "formation_energy_eV": {"r²SCAN": 2.0, "HSE06": 2.11, "DD-PBE0": 2.77, "HISS": 3.23, "HSE06, relaxed": 2.16}, "of_which_the_images'_correction_in_r²SCAN_eV": 0.33, "a_lower_form_one_hop_away": {"hop": "the vacancy moves", "barrier_in_r²SCAN_eV": 1.01, "formation_energy_eV": {"r²SCAN": 1.79, "HSE06": 1.82, "DD-PBE0": 2.47, "HISS": 2.81, "HSE06, relaxed": 1.87}}}, {"charge": "+1", "starting_structures": "1, of which 1 gave electrons to the conduction band", "no_form": "r²SCAN found none here, and the hybrids weren't tried."}, {"charge": "0", "starting_structures": "59, of which 52 gave electrons to the conduction band and 7 went to another place or bonding", "no_form": "r²SCAN found none here, and the hybrids weren't tried."}], "level_(+2/0)_from_the_conduction_edge_eV": "None was found: in r²SCAN no starting structure held further electrons at the defect while that stayed at its site, so there it's a shallow donor.", "note_on_the_runs": "A run of rough relaxations has up to four, with the time of all and the steps of the longest.", "run_times": ["rough r²SCAN relaxations of a search, in our DFT code, 33 runs (154 to 155 atoms): 56 to 1,546 s each on 4 vCPUs (AMD EPYC, Intel Xeon).", "relaxations with a learned potential, and not DFT (154 atoms): 7 s on one shared H100.", "r²SCAN relaxation and single point, in our DFT code, 3 runs (154 to 155 atoms): 228 to 511 s each on 8 vCPUs (Intel Xeon).", "single points in HSE06, DD-PBE0, HISS, with the search for lower states, in our DFT code, 2 runs (154 to 155 atoms): 40 to 62 s each on one H100.", "HSE06 relaxation and single point, in our DFT code, 2 runs (154 to 155 atoms): 25 to 58 s each on one H100.", "the molecule O₂ in each method, in our DFT code (2 atoms): 59 s on one H200.", "r²SCAN force constants by finite differences, in our DFT code (155 atoms): 228 s on 8 vCPUs (AMD EPYC).", "single points in r²SCAN, HSE06, DD-PBE0, HISS, with the search for lower states, in our DFT code (155 atoms): 115 s on one H100.", "single points in HSE06, with the search for lower states, in our DFT code (155 atoms): 51 s on one H100."]}